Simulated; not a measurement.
{"formula": "CsNaNpBr5", "space_group": "C2/c", "property": "magnetic ordering temperature, exchange couplings and magnons", "method": {"name": "r²SCAN+U (U = 1 eV on Np) fit to collinear orders' energies, with a classical Monte Carlo", "program": "The DFT code and UppASD 6.0.2", "known_error": "Our tests had too few crystals with such spins to give its error."}, "notes": ["These values belong to the calculated collinear order, which may well not be the real one, and another order would have others.", "The couplings are from the energies of collinear orders, with the relaxed crystal held. 12 runs were made, in cells of up to 32 atoms. The k-meshes have 8 to 18 points.", "The Curie–Weiss temperature is much rougher than an ordering temperature, and can have the wrong sign where couplings compete.", "With the same couplings, quantum spins S would have mean-field and Curie–Weiss temperatures (S + 1)/S times as large as these classical ones.", "With a U the couplings and magnons may still be too strong. Classical spins order too low, which can hide that in the temperature.", "The remaining notes are on the crystal's structure and ground state.", "The ground state's moments on neptunium are the spins alone, without the orbital moments that spin–orbit coupling brings. The real moments on neptunium, and their order, may be quite different, or they may vanish.", "With spin–orbit coupling a gap in r²SCAN+U is usually too narrow, so it needn't be nearer the real one than the gap without.", "r²SCAN+U can choose the wrong magnetic order, or give one to a crystal that really has none."], "caution": "The crystal's structure or ground state is in some doubt; see the notes after the results.", "values": {"curie_temperature_K": null}, "structure": {"cell": {"a": 9.517, "b": 13.653, "c": 10.879, "beta": 109.79}, "sites": [["Cs", "4e", 0, 0.3454, 0.25], ["Na", "4e", 0, 0.6819, 0.25], ["Np", "4a", 0, 0, 0], ["Br", "4e", 0, 0.078, 0.25], ["Br", "8f", 0.1038, 0.1953, 0.5912], ["Br", "8f", 0.1911, 0.4428, 0.9478]], "relaxed_in": "r²SCAN+U (U = 1 eV on Np)", "starting_structure": "a calculated one from the Alexandria database"}, "ground_state": {"method": "r²SCAN+U", "program": "dft", "energy_above_hull_meV_per_atom": 49, "magnetic_order": "ferromagnetic", "kind_of_order_is_decided_in_this_method": false}, "notes_on_the_results": {"notes": ["Because of the f moments of Np, none of the figures below is given as a value.", "They are fitted to E = −Σ J e·e over pairs of unit vectors, so a positive J favours parallel spins. There are 5 couplings, out to 9.2 Å, which take in those of longer bonds. Of the couplings, 3 are too small to tell from none, and taken as none. The fit misses the energies by 0.00 meV per spin, where those energies span 0.28 meV per spin. The spins are Np 4.0 μB, by the orders' net moments. Spin–orbit coupling is left out, and the functional describes the f moments of Np badly, so what follows may be far from the truth.", "The chief couplings in meV, each with the first atom's number of such neighbours: Np–Np +0.13 (2 at 5.44 Å), +0.01 (2 at 8.32 Å).", "All of one atom's couplings add up to: Np +0.28 meV.", "In the model this order is stable against every small turn, so no spiral, canting or other order lies lower.", "In a classical Monte Carlo (UppASD) it orders at 0.33 K, against 1.1 K in mean field. The Curie–Weiss temperature is +1.1 K for these classical spins.", "Magnons, by UppASD's linear spin-wave theory without anisotropy: their band is 0.28 meV wide, and the stiffness D of ħω = Dq² is 0.30 meV Å², the geometric mean of three principal values that run from 0.08 to 1.9. That is an exchange stiffness A of 0.00 pJ/m.", "The remaining notes are on the crystal's structure and ground state.", "The magnetic order is undecided, since the lowest states are too close to rank with confidence."]}, "run_times": {"this_property": ["r²SCAN+U single point, 11 runs (spin-polarised): from 21 s (16 atoms, 18 k-points) to 66 s (32 atoms, 12 k-points) on 16 vCPUs (AMD EPYC), summing to 7.4 min.", "r²SCAN+U single point (16 atoms, 18 k-points, spin-polarised): 43 s on 4 vCPUs (AMD EPYC).", "UppASD, classical Heisenberg Monte Carlo temperature scan with the model's ground state and spin waves (2 spins and 4 couplings per cell, supercells of some thousands of spins): 20 s on 16 vCPUs (AMD EPYC).", "Together these used 2.1 vCPU-hours."]}}